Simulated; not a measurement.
{"formula": "RbCuTeSe3", "space_group": "P2_1/m", "property": "electric field gradients and quadrupole couplings", "method": {"name": "r²SCAN+rVV10", "program": "dft", "known_error": "In our tests on 74 crystals, 83 quadrupole couplings of various elements lay typically 10% from the measured ones, and within 25% four times in five, though small ones can be far off."}, "notes": ["The gradients are for atoms at rest. Vzz is the tensor's principal value of largest size. A coupling is the size of eQVzz/h, for the isotope's tabulated quadrupole moment Q (Stone, IAEA, INDC(NDS)-0833, 2021). A site's number counts its element's sites in the structure's order.", "Spin–orbit coupling is left out, which can move the gradients at and beside Te. In our tests it moved some heavy elements' by next to nothing, and Bi's in Bi₂Se₃ by over half.", "The remaining notes are on the crystal's structure and ground state.", "r²SCAN+rVV10 puts Cu's and Ag's filled d levels too high, so such a compound's gap is typically 0.6 to 1.1 eV too narrow, and can close."], "caution": "Some of these results are doubtful; see the notes after them.", "values": {"sites": {"Rb": {"Vzz_1e21_V_per_m2": -3.17, "asymmetry": 0.92, "isotope": "87Rb", "quadrupole_coupling_size_MHz": 10.2, "highest_NQR_line_MHz": 5.79}, "Cu": {"Vzz_1e21_V_per_m2": -2.28, "asymmetry": 0.46, "Vzz_axis": "along b", "isotope": "63Cu", "quadrupole_coupling_size_MHz": 12.1, "highest_NQR_line_MHz": 6.27}, "Te": {"Vzz_1e21_V_per_m2": -9.77, "asymmetry": 0.74}, "Se1": {"Vzz_1e21_V_per_m2": -19.5, "asymmetry": 0.3}, "Se2": {"Vzz_1e21_V_per_m2": -11.2, "asymmetry": 0.62}, "Se3": {"Vzz_1e21_V_per_m2": 25.5, "asymmetry": 0.09}}}, "structure": {"cell": {"a": 9.311, "b": 4.056, "c": 9.432, "beta": 109.45}, "sites": [["Rb", "2e", 0.2033, 0.25, 0.2488], ["Cu", "2e", 0.0682, 0.25, 0.5758], ["Te", "2e", 0.6726, 0.25, 0.159], ["Se", "2e", 0.1228, 0.25, 0.8564], ["Se", "2e", 0.529, 0.25, 0.8244], ["Se", "2e", 0.7927, 0.25, 0.4612]], "relaxed_in": "r²SCAN+rVV10", "starting_structure": "a calculated one from the Alexandria database"}, "ground_state": {"method": "r²SCAN+rVV10", "program": "dft", "energy_above_hull_meV_per_atom": 46, "magnetic_order": "none"}, "notes_on_the_results": {"notes": ["By Löwdin's projections, Cu's d orbitals hold 9.82 electrons, and dxy + dx²−y² − (dxz + dyz)/2 − dz² is −0.02, with z along the axis of Vzz. These counts move charge from anions to cations, so they compare only between sites with like neighbours, and to about 0.03 electron. A positive imbalance makes Vzz more positive, but uneven p orbitals, which aren't counted, often outweigh it.", "At Rb, Te, Se1, Se2 and Se3, a coarser mesh of k-points may change the gradient by up to a quarter, or by 0.04 × 10²¹ V/m² where it is small.", "Where the asymmetry is near 1, Vzz's sign and axis say little."]}, "run_times": {"this_property": ["r²SCAN+rVV10 single point with electric field gradients, 2 runs (12 atoms): 27 s (528 k-points) and 30 s (300 k-points) on 16 vCPUs (Intel Xeon).", "r²SCAN+rVV10 single point (12 atoms, 300 k-points): 47 s on 16 vCPUs (Intel Xeon).", "Together these used 28 vCPU-minutes."]}}